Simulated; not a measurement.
{"formula": "LiRuCl6", "space_group": "C2/m", "property": "orbital make-up of the electronic states", "method": {"name": "r²SCAN+rVV10, with Löwdin's projections of the states", "program": "our DFT code", "known_error": "In our tests on 61 crystals, our DFT code and VASP agreed within 0.05 eV on a centre and 1 point on a share nine times in ten, but another choice of orbitals often changes a share by 10 to 60% of itself, and typically moves a centre by 0.1 eV, or by 0.3 for an early metal's d and 0.7 for a metal's p."}, "notes": ["Our DFT code projects the states on free atoms' orbitals, made orthogonal by Löwdin's method, and our own script averages over energy, so counts and shares are approximate.", "A shell's centre is the mean energy of the middle 80% of its filled states, over all its element's atoms, and its marks are the means around their 10% and 90% points. Its count includes its share of the bonds, so a formally empty shell has one too.", "Energies are from the valence-band top, and states are counted down to −12 eV, or −17 for Cl 3p. A shell may have gaps between its marks, so its centre is a mean and needn't be a level. Weight in a distant band can pull a mark far out, and the centre too.", "The shares of the highest filled and the lowest empty state are means over any states that are degenerate with them. Those within 0.3 eV can differ, since a flatter band nearby can outweigh that state.", "The rest of the states lies in shells that aren't named, such as most elements' outer s, or in no orbital, as between the atoms. Most metals' empty p shells aren't projected on, so their neighbours' counts and shares take in part of that weight.", "The remaining notes are on the crystal's structure and ground state.", "Without a U, the gap in r²SCAN+rVV10 of a compound with moments on an open d shell can be several times too narrow.", "r²SCAN+rVV10 can choose the wrong magnetic order, or give one to a crystal that really has none."], "caution": "The crystal's structure or ground state is in some doubt; see the notes after the results.", "structure": {"cell": {"a": 6.11, "b": 10.431, "c": 6.034, "beta": 110.7}, "sites": [["Li", "2a", 0, 0, 0], ["Ru", "2d", 0, 0.5, 0.5], ["Cl", "4i", 0.2683, 0, 0.7252], ["Cl", "8j", 0.2333, 0.3432, 0.7415]], "relaxed_in": "r²SCAN+rVV10", "starting_structure": "a calculated one from the Alexandria database"}, "values": {"filled_shells": {"Ru 4d": {"electrons_per_atom": 6.1, "centre_eV": -3.8, "lower_mark_eV": -4.9, "upper_mark_eV": -0.8}, "Cl 3p": {"electrons_per_atom": 5.3, "centre_eV": -1.91, "lower_mark_eV": -4.3, "upper_mark_eV": -0.4}}, "shares_within_0.3_eV_of_the_valence_band_top_percent": {"Cl 3p": 92, "Ru 4d": 7}, "shares_within_0.3_eV_of_the_conduction_band_bottom_percent": {"Ru 4d": 61, "Cl 3p": 37, "the rest": 2}, "shares_of_the_highest_filled_state_percent": {"Cl 3p": 87, "Ru 4d": 13}, "shares_of_the_lowest_empty_state_percent": {"Ru 4d": 67, "Cl 3p": 30, "the rest": 3}}, "ground_state": {"method": "r²SCAN+rVV10", "program": "our DFT code", "energy_above_hull_meV_per_atom": 25, "magnetic_order": "antiferromagnetic"}, "notes_on_the_results": {"notes": ["The remaining notes are on the crystal's structure and ground state.", "In its magnetic order, a distortion strains the crystal by up to 0.2% and shifts atoms by up to 0.01 Å, which is averaged out in the structure that is given.", "The ground state leaves out spin–orbit coupling, which is strong on Ru, and can change or remove the moments, and with them the order and any gap."]}, "run_times": {"this_property": ["Our DFT code, r²SCAN+rVV10 single point with density of states (16 atoms, 100 k-points, 630-point k-mesh for the density of states, spin-polarised): 3.3 min on 16 vCPUs (Intel Xeon)."]}}